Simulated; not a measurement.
{"series": "elimination from an adsorbed fragment, as the face changes (reaction: SnH₃* → SnH* + H₂(g); crystal: Si; cover of the other sites: H; site's atoms: Ge and Ge)", "what_changes": "the face", "about": "These values are gathered from the members' own records, and the series may have further members that aren't given here. A pair of members is compared in the methods that have both. The methods disagree on it if two put it in opposite orders, each by more than any stated margin, and it's otherwise too close to tell if one is within that margin. Signs are counted likewise. A percentage is null where the mean size is within the margin. Agreement between methods doesn't show that they're right.", "quantities": [{"quantity": "the barrier from the lowest earlier minimum on the surface to the saddle, in eV", "methods_and_checks": ["Plane-wave PAW DFT on slabs in the DFT code, with no zero-point terms. A learned potential proposed the structures, r²SCAN+rVV10 converged them, and any other method is a single point on those. This sort of step hasn't been checked against measurements. Where 17 of our saddles' energies from the gas were set against experiments, mostly for small molecules on silicon and metals, r²SCAN+rVV10 was off by 0.38 eV on average (70% of their mean size), and too low in 16. On the same structures the error was 0.30 eV (55%) in rev-vdW-DF2, 0.28 eV (51%) in RPBE. RPBE has no dispersion term, so can put a state that dispersion binds, as it does a large adsorbed molecule, far too high. The methods' agreement is therefore also counted without it. A value “on a cluster” is a hybrid's on the slab, corrected to the named method on a cluster that is cut from it, and so isn't independent of that hybrid's."], "members": [{"member": "(001)-2×1, at the two atoms of one dimer (Ge–SnH₃ and Ge–H)", "note": "Its own record lists a doubt. In its lowest product a fragment is also bonded to a further atom of the surface, and other members may have missed such a form.", "r²SCAN+rVV10": 1.34, "CCSD(T) on a cluster": 1.47, "HSE06-D3(BJ)": 1.4, "rev-vdW-DF2": 1.17, "RPBE": 1.31, "ωB97M-V": 1.54}, {"member": "(110), at two bonded surface atoms (Ge–SnH₃ and Ge–H)", "note": "Its own record lists a doubt.", "r²SCAN+rVV10": 1.37, "CCSD(T) on a cluster": 1.5, "HSE06-D3(BJ)": 1.43, "rev-vdW-DF2": 1.19, "RPBE": 1.25, "ωB97M-V": 1.59}], "agreement": {"margin": 0.03, "all methods but CCSD(T) on a cluster and RPBE": {"on_each_member's_sign": {"agree": 2, "disagree": 0}, "on_each_pair's_order": {"agree": 0, "disagree": 0, "too_close_to_tell": 1}}, "all methods": {"on_each_member's_sign": {"agree": 2, "disagree": 0}, "on_each_pair's_order": {"agree": 0, "disagree": 1}}, "HSE06-D3(BJ) against r²SCAN+rVV10": {"on_each_member's_sign": {"agree": 2, "disagree": 0}, "on_each_pair's_order": {"agree": 0, "disagree": 0, "too_close_to_tell": 1}, "mean_difference": 0.06, "mean_absolute_difference_as_percent_of_the_mean_size": 4.4, "mean_absolute_difference_in_changes_between_members_as_percent_of_their_mean_size": 0.0}, "rev-vdW-DF2 against r²SCAN+rVV10": {"on_each_member's_sign": {"agree": 2, "disagree": 0}, "on_each_pair's_order": {"agree": 0, "disagree": 0, "too_close_to_tell": 1}, "mean_difference": -0.175, "mean_absolute_difference_as_percent_of_the_mean_size": 12.9, "mean_absolute_difference_in_changes_between_members_as_percent_of_their_mean_size": 33.3}, "ωB97M-V against r²SCAN+rVV10": {"on_each_member's_sign": {"agree": 2, "disagree": 0}, "on_each_pair's_order": {"agree": 0, "disagree": 0, "too_close_to_tell": 1}, "mean_difference": 0.21, "mean_absolute_difference_as_percent_of_the_mean_size": 15.5, "mean_absolute_difference_in_changes_between_members_as_percent_of_their_mean_size": 66.7}, "CCSD(T) on a cluster against r²SCAN+rVV10": {"on_each_member's_sign": {"agree": 2, "disagree": 0}, "on_each_pair's_order": {"agree": 0, "disagree": 0, "too_close_to_tell": 1}, "mean_difference": 0.13, "mean_absolute_difference_as_percent_of_the_mean_size": 9.6, "mean_absolute_difference_in_changes_between_members_as_percent_of_their_mean_size": 0.0}, "RPBE against r²SCAN+rVV10": {"on_each_member's_sign": {"agree": 2, "disagree": 0}, "on_each_pair's_order": {"agree": 0, "disagree": 0, "too_close_to_tell": 1}, "mean_difference": -0.075, "mean_absolute_difference_as_percent_of_the_mean_size": 5.5, "mean_absolute_difference_in_changes_between_members_as_percent_of_their_mean_size": 300.0}}}, {"quantity": "the largest rise on the whole way from the reactants to the products, any desorption included, in eV", "methods_and_checks": ["Plane-wave PAW DFT on slabs in the DFT code, with no zero-point terms. A learned potential proposed the structures, r²SCAN+rVV10 converged them, and any other method is a single point on those. This sort of step hasn't been checked against measurements. Where 17 of our saddles' energies from the gas were set against experiments, mostly for small molecules on silicon and metals, r²SCAN+rVV10 was off by 0.38 eV on average (70% of their mean size), and too low in 16. On the same structures the error was 0.30 eV (55%) in rev-vdW-DF2, 0.28 eV (51%) in RPBE. RPBE has no dispersion term, so can put a state that dispersion binds, as it does a large adsorbed molecule, far too high. The methods' agreement is therefore also counted without it. A value “on a cluster” is a hybrid's on the slab, corrected to the named method on a cluster that is cut from it, and so isn't independent of that hybrid's."], "members": [{"member": "(001)-2×1, at the two atoms of one dimer (Ge–SnH₃ and Ge–H)", "note": "Its own record lists a doubt. In its lowest product a fragment is also bonded to a further atom of the surface, and other members may have missed such a form.", "r²SCAN+rVV10": 1.34, "CCSD(T) on a cluster": 1.47, "HSE06-D3(BJ)": 1.4, "rev-vdW-DF2": 1.17, "RPBE": 1.31, "ωB97M-V": 1.54}, {"member": "(110), at two bonded surface atoms (Ge–SnH₃ and Ge–H)", "note": "Its own record lists a doubt.", "r²SCAN+rVV10": 1.37, "CCSD(T) on a cluster": 1.5, "HSE06-D3(BJ)": 1.43, "rev-vdW-DF2": 1.19, "RPBE": 1.25, "ωB97M-V": 1.59}], "agreement": {"margin": 0.03, "all methods but CCSD(T) on a cluster and RPBE": {"on_each_member's_sign": {"agree": 2, "disagree": 0}, "on_each_pair's_order": {"agree": 0, "disagree": 0, "too_close_to_tell": 1}}, "all methods": {"on_each_member's_sign": {"agree": 2, "disagree": 0}, "on_each_pair's_order": {"agree": 0, "disagree": 1}}, "HSE06-D3(BJ) against r²SCAN+rVV10": {"on_each_member's_sign": {"agree": 2, "disagree": 0}, "on_each_pair's_order": {"agree": 0, "disagree": 0, "too_close_to_tell": 1}, "mean_difference": 0.06, "mean_absolute_difference_as_percent_of_the_mean_size": 4.4, "mean_absolute_difference_in_changes_between_members_as_percent_of_their_mean_size": 0.0}, "rev-vdW-DF2 against r²SCAN+rVV10": {"on_each_member's_sign": {"agree": 2, "disagree": 0}, "on_each_pair's_order": {"agree": 0, "disagree": 0, "too_close_to_tell": 1}, "mean_difference": -0.175, "mean_absolute_difference_as_percent_of_the_mean_size": 12.9, "mean_absolute_difference_in_changes_between_members_as_percent_of_their_mean_size": 33.3}, "ωB97M-V against r²SCAN+rVV10": {"on_each_member's_sign": {"agree": 2, "disagree": 0}, "on_each_pair's_order": {"agree": 0, "disagree": 0, "too_close_to_tell": 1}, "mean_difference": 0.21, "mean_absolute_difference_as_percent_of_the_mean_size": 15.5, "mean_absolute_difference_in_changes_between_members_as_percent_of_their_mean_size": 66.7}, "CCSD(T) on a cluster against r²SCAN+rVV10": {"on_each_member's_sign": {"agree": 2, "disagree": 0}, "on_each_pair's_order": {"agree": 0, "disagree": 0, "too_close_to_tell": 1}, "mean_difference": 0.13, "mean_absolute_difference_as_percent_of_the_mean_size": 9.6, "mean_absolute_difference_in_changes_between_members_as_percent_of_their_mean_size": 0.0}, "RPBE against r²SCAN+rVV10": {"on_each_member's_sign": {"agree": 2, "disagree": 0}, "on_each_pair's_order": {"agree": 0, "disagree": 0, "too_close_to_tell": 1}, "mean_difference": -0.075, "mean_absolute_difference_as_percent_of_the_mean_size": 5.5, "mean_absolute_difference_in_changes_between_members_as_percent_of_their_mean_size": 300.0}}}, {"quantity": "the reaction energy, in eV", "methods_and_checks": ["Plane-wave PAW DFT on slabs in the DFT code, with no zero-point terms. A learned potential proposed the structures, r²SCAN+rVV10 converged them, and any other method is a single point on those. This sort of step hasn't been checked against measurements. Where 17 of our saddles' energies from the gas were set against experiments, mostly for small molecules on silicon and metals, r²SCAN+rVV10 was off by 0.38 eV on average (70% of their mean size), and too low in 16. On the same structures the error was 0.30 eV (55%) in rev-vdW-DF2, 0.28 eV (51%) in RPBE. RPBE has no dispersion term, so can put a state that dispersion binds, as it does a large adsorbed molecule, far too high. The methods' agreement is therefore also counted without it. A value “on a cluster” is a hybrid's on the slab, corrected to the named method on a cluster that is cut from it, and so isn't independent of that hybrid's."], "members": [{"member": "(001)-2×1, at the two atoms of one dimer (Ge–SnH₃ and Ge–H)", "note": "Its own record lists a doubt. In its lowest product a fragment is also bonded to a further atom of the surface, and other members may have missed such a form.", "r²SCAN+rVV10": 0.58, "HSE06-D3(BJ)": 0.64, "rev-vdW-DF2": 0.36, "RPBE": 0.34, "ωB97M-V": 0.68}, {"member": "(110), at two bonded surface atoms (Ge–SnH₃ and Ge–H)", "note": "Its own record lists a doubt.", "r²SCAN+rVV10": 0.56, "CCSD(T) on a cluster": 0.6, "HSE06-D3(BJ)": 0.56, "rev-vdW-DF2": 0.31, "RPBE": 0.27, "ωB97M-V": 0.72}], "agreement": {"margin": 0.03, "all methods but RPBE and CCSD(T) on a cluster": {"on_each_member's_sign": {"agree": 2, "disagree": 0}, "on_each_pair's_order": {"agree": 0, "disagree": 1}}, "all methods": {"on_each_member's_sign": {"agree": 2, "disagree": 0}, "on_each_pair's_order": {"agree": 0, "disagree": 1}}, "HSE06-D3(BJ) against r²SCAN+rVV10": {"on_each_member's_sign": {"agree": 2, "disagree": 0}, "on_each_pair's_order": {"agree": 0, "disagree": 0, "too_close_to_tell": 1}, "mean_difference": 0.03, "mean_absolute_difference_as_percent_of_the_mean_size": 5.3, "mean_absolute_difference_in_changes_between_members_as_percent_of_their_mean_size": null}, "rev-vdW-DF2 against r²SCAN+rVV10": {"on_each_member's_sign": {"agree": 2, "disagree": 0}, "on_each_pair's_order": {"agree": 0, "disagree": 0, "too_close_to_tell": 1}, "mean_difference": -0.235, "mean_absolute_difference_as_percent_of_the_mean_size": 41.2, "mean_absolute_difference_in_changes_between_members_as_percent_of_their_mean_size": null}, "ωB97M-V against r²SCAN+rVV10": {"on_each_member's_sign": {"agree": 2, "disagree": 0}, "on_each_pair's_order": {"agree": 0, "disagree": 0, "too_close_to_tell": 1}, "mean_difference": 0.13, "mean_absolute_difference_as_percent_of_the_mean_size": 22.8, "mean_absolute_difference_in_changes_between_members_as_percent_of_their_mean_size": null}, "RPBE against r²SCAN+rVV10": {"on_each_member's_sign": {"agree": 2, "disagree": 0}, "on_each_pair's_order": {"agree": 0, "disagree": 0, "too_close_to_tell": 1}, "mean_difference": -0.265, "mean_absolute_difference_as_percent_of_the_mean_size": 46.5, "mean_absolute_difference_in_changes_between_members_as_percent_of_their_mean_size": null}}}]}